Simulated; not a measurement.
{"formula": "BaCuAsF", "space_group": "P4/nmm", "property": "optical response and colour of a metal", "method": {"name": "r²SCAN", "program": "dft", "known_error": "In our tests on 21 metals, its reflectance near 633 nm missed the measured one by 4 percentage points in the median, but by 19 to 28 in copper, TiN and AuAl₂, and in an earlier test by 38 in VN."}, "notes": ["The spectrum is that of independent particles, without local fields or spin–orbit coupling. The free electrons' damping isn't calculated, but taken as 0.1 eV. The transitions between bands are smeared by 0.1 eV, and their lifetimes, which would smooth peaks and dips, are left out.", "A reflectance is a flat surface's at normal incidence, and the colour is that of its mirror reflection in daylight. They and ε are means over polarisations. The film is free-standing and has that mean ε, and the sunlight is AM1.5G. The sphere is far smaller than the wavelength, and a value for a range is a mean over photon energy. The dip is the lowest clear local minimum from 390 to 750 nm, and its place is only rough.", "r²SCAN puts the filled d bands of Cu too high, so any transitions from them begin too low, in a true metal by some tenths of an eV.", "The lowest plasmon is taken as the first energy at which ε₁ rises through zero with an ε₂ under 2, or under 5 if that zero is sharp. The strongest peak of energy loss can lie far higher."], "values": {"unscreened_plasma_energy_of_free_electrons_eV": 3.36, "least_unscreened_plasma_energy_over_polarisations_eV": 0.22, "polarisation_of_plasmon_and_onset": "across c", "lowest_plasmon_eV": 1.52, "interband_onset_eV": null, "width_of_clear_window_above_plasmon_eV": 0.47, "reflectance_percent": {"450 nm": 18, "550 nm": 23, "633 nm": 17, "650 nm": 15}, "permittivity_at_633_nm": {"ε1": 5.7, "ε2": 0.89}, "dip_in_reflectance": {"wavelength_nm": 450, "reflectance_percent": 18}, "interband_ε2": {"0.5 eV": 1.4, "0.75 eV": 0.81, "1 eV": 0.34, "1.25 eV": 0.42, "1.5 eV": 0.49, "2 eV": 0.89, "3 eV": 3.4, "5 eV": 7.8}, "colour_CIELAB": {"L*": 54, "a*": -8, "b*": 0, "C*": 8}, "sunlight_absorbed_by_an_opaque_piece_percent": 65, "daylight_through_a_10_nm_film_percent": 71, "width_of_hyperbolic_range_eV": 1.13, "absorption_of_a_small_sphere_in_water_um2_per_um3": {"400 to 700 nm": 7.0, "700 to 1350 nm": 18}, "mean_interband_ε2_from_800_to_2500_nm": 0.62}, "structure": {"origin_choice": 2, "cell": {"a": 4.256, "c": 9.018}, "sites": [["Ba", "2c", 0.25, 0.25, 0.3273], ["Cu", "2a", 0.75, 0.25, 0], ["As", "2c", 0.25, 0.25, 0.8659], ["F", "2b", 0.75, 0.25, 0.5]], "relaxed_in": "r²SCAN", "starting_structure": "a calculated one, made by putting other elements into a structure from the Materials Project or the Crystallography Open Database and relaxing it with the learned potential PET-OMat"}, "ground_state": {"method": "r²SCAN", "program": "dft", "energy_above_hull_meV_per_atom": 11, "magnetic_order": "none"}, "notes_on_the_results": {"notes": ["The free electrons' plasma energy is 3.36 eV (4.1 across c and 0.2 along c). The plasmon is given for light polarised across c, where the crystal conducts best. With the transitions between bands, the lowest plasmon lies at 1.52 eV, where that polarisation's ε₁ rises through zero and ε₂, with the free electrons' part, is 0.99. By axis, the lowest plasmons are: 1.52 eV across c and none under 8 eV (a zero at 5.35 eV is too damped) along c.", "Up to 8 eV, the mean ε₂ of the transitions between bands has local peaks of 5.2 at 2.5 eV, 8.6 at 3.8 eV and 8.3 at 4.9 eV. For light polarised across c, the ε₂ of the transitions between bands is already over 1 at 0.3 eV, the lowest energy that is looked at, so no onset is given. But it falls under 1 higher up. Counting only energies below 5 eV, it stays there longest from 0.72 eV, and that stretch ends at 2.00 eV. It stays under 1 from the plasmon up to 2.00 eV, which is a clear window of 0.47 eV.", "At 633 nm, by axis, ε is 4.2 + 1.0i across c and 8.6 + 0.64i along c. Depending on the polarisation, it reflects 13% across c and 24% along c, a contrast of 12 points by the unrounded values.", "Between 0.5 and 5 eV, a small sphere of it in water absorbs with its most prominent peak at 1.28 eV, where its cross-section for each volume is 73 μm² per μm³ and ε is −3.4 + 1.2i for the polarisation that absorbs most. The sphere's plasmon needs ε₁ near −3.5 and a small ε₂.", "From 0.3 eV, the lowest energy that is looked at, to 1.43 eV the crystal is hyperbolic: ε₁ is negative for one polarisation and positive for another, and in both larger in size than ε₂. The loss matters least at 0.88 eV, where ε is −16 + 2.8i across c and 6.7 + 0.37i along c. Its upper end is set by the negative ε₁, and just beyond it ε is −1.0 + 1.0i across c."]}, "run_times": {"this_property": ["r²SCAN single point with independent-particle optics (8 atoms, 384 k-points, 192-point k-mesh for the optics, 110 bands, k·p interpolation between the k-points): 62 s on 4 vCPUs (AMD EPYC)."]}}